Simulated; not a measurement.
{"series": "AlN with 3n Mg on cation sites and n Mo on cation sites, in a cell of 48 formula units, stress-free", "what_changes": "the number n", "about": "These values are gathered from the members' own records, and the series may have further members that aren't given here. A pair of members is compared in the methods that have both. The methods disagree on it if two put it in opposite orders, each by more than any stated margin, and it's otherwise too close to tell if one is within that margin. Signs are counted likewise. A percentage is null where the mean size is within the margin. Agreement between methods doesn't show that they're right.", "quantities": [{"quantity": "the rock salt phase's energy over the wurtzite phase's, in meV per formula unit", "methods_and_checks": ["DFT, from structures that the learned potential PET-MAD proposed. Each semilocal functional has its own relaxations, and any other method is a single point on those of r²SCAN+rVV10. Rock salt's cations are always quasi-random. The nearest checks against measurements follow, for r²SCAN+rVV10. The dopant's share past which rock salt is lower than wurtzite, against where it first appears in films: 33% off on 4 values (mark 25%). This missed our marks. It's 49% against 35 to 40% in AlScN, 37% against 58% in ZnMgO, and 19% against 30% in AlCrN."], "members": [{"member": "n = 0 (Al48N48)", "r²SCAN+rVV10": 300.9, "r²SCAN": 342.2, "PBEsol": 208.7, "LDA": 194.0, "HSE06": 290.4, "RPA@r²SCAN": 313.4}, {"member": "n = 1 (Al44Mg3MoN48)", "r²SCAN+rVV10": 246.9, "r²SCAN": 289.0, "PBEsol": 159.6, "LDA": 141.7, "HSE06": 243.4}, {"member": "n = 2 (Al40Mg6Mo2N48)", "r²SCAN+rVV10": 185.7, "r²SCAN": 228.2, "PBEsol": 104.7, "LDA": 83.9, "HSE06": 187.4}, {"member": "n = 4 (Al32Mg12Mo4N48)", "r²SCAN+rVV10": 80.8, "r²SCAN": 124.6, "PBEsol": 12.7, "LDA": -15.0, "HSE06": 93.7}, {"member": "n = 6 (Al24Mg18Mo6N48)", "note": "Its own record lists a doubt. In the wurtzite phase the DFT code warned of changed_order. In r²SCAN+rVV10 the wurtzite phase has almost no gap, for which the run's four k-points are few.", "r²SCAN+rVV10": -7.0, "r²SCAN": 35.8, "PBEsol": -59.4, "LDA": -89.2, "HSE06": 11.4}], "agreement": {"margin": 2.0, "all methods": {"on_each_member's_sign": {"agree": 3, "disagree": 2}, "on_each_pair's_order": {"agree": 10, "disagree": 0}}, "r²SCAN against r²SCAN+rVV10": {"on_each_member's_sign": {"agree": 4, "disagree": 1}, "on_each_pair's_order": {"agree": 10, "disagree": 0}, "mean_difference": 42.5, "mean_absolute_difference_as_percent_of_the_mean_size": 25.9, "mean_absolute_difference_in_changes_between_members_as_percent_of_their_mean_size": 0.7}, "PBEsol against r²SCAN+rVV10": {"on_each_member's_sign": {"agree": 5, "disagree": 0}, "on_each_pair's_order": {"agree": 10, "disagree": 0}, "mean_difference": -76.2, "mean_absolute_difference_as_percent_of_the_mean_size": 46.4, "mean_absolute_difference_in_changes_between_members_as_percent_of_their_mean_size": 12.6}, "LDA against r²SCAN+rVV10": {"on_each_member's_sign": {"agree": 4, "disagree": 1}, "on_each_pair's_order": {"agree": 10, "disagree": 0}, "mean_difference": -98.4, "mean_absolute_difference_as_percent_of_the_mean_size": 59.9, "mean_absolute_difference_in_changes_between_members_as_percent_of_their_mean_size": 7.5}, "HSE06 against r²SCAN+rVV10": {"on_each_member's_sign": {"agree": 4, "disagree": 1}, "on_each_pair's_order": {"agree": 10, "disagree": 0}, "mean_difference": 3.8, "mean_absolute_difference_as_percent_of_the_mean_size": 5.7, "mean_absolute_difference_in_changes_between_members_as_percent_of_their_mean_size": 9.5}}}, {"quantity": "the wurtzite phase's gap, in eV", "methods_and_checks": ["DFT, from structures that the learned potential PET-MAD proposed. Each semilocal functional has its own relaxations, and any other method is a single point on those of r²SCAN+rVV10. The gap counts a defect's level. The nearest checks against measurements follow. The HSE06 gap, against AlScN, AlBN, AlYN and ZnMgO films: 12% off on 13 values (mark 10%); the changes are 39% off; 7 of 8 go the right way. This missed our marks."], "members": [{"member": "n = 0 (Al48N48)", "r²SCAN+rVV10": 4.89, "r²SCAN": 4.9, "PBEsol": 4.11, "LDA": 4.42, "HSE06": 5.63, "G₀W₀@r²SCAN": 6.42}, {"member": "n = 1 (Al44Mg3MoN48)", "r²SCAN+rVV10": 1.48, "r²SCAN": 1.49, "PBEsol": 1.29, "LDA": 1.26, "HSE06": 2.32}, {"member": "n = 2 (Al40Mg6Mo2N48)", "r²SCAN+rVV10": 1.08, "r²SCAN": 1.09, "PBEsol": 0.91, "LDA": 0.87, "HSE06": 1.87}, {"member": "n = 4 (Al32Mg12Mo4N48)", "r²SCAN+rVV10": 0.27, "r²SCAN": 0.29, "PBEsol": 0.18, "LDA": 0.14, "HSE06": 0.93}, {"member": "n = 6 (Al24Mg18Mo6N48)", "note": "Its own record lists a doubt. In the wurtzite phase the DFT code warned of changed_order. In r²SCAN+rVV10 the wurtzite phase has almost no gap, for which the run's four k-points are few.", "r²SCAN+rVV10": 0.0, "r²SCAN": 0.0, "PBEsol": 0.0, "LDA": 0.0, "HSE06": 0.4}], "agreement": {"margin": 0.03, "all methods": {"on_each_member's_sign": {"agree": 4, "disagree": 0, "too_close_to_tell": 1}, "on_each_pair's_order": {"agree": 10, "disagree": 0}}, "r²SCAN against r²SCAN+rVV10": {"on_each_member's_sign": {"agree": 4, "disagree": 0, "too_close_to_tell": 1}, "on_each_pair's_order": {"agree": 10, "disagree": 0}, "mean_difference": 0.01, "mean_absolute_difference_as_percent_of_the_mean_size": 0.6, "mean_absolute_difference_in_changes_between_members_as_percent_of_their_mean_size": 0.4}, "PBEsol against r²SCAN+rVV10": {"on_each_member's_sign": {"agree": 4, "disagree": 0, "too_close_to_tell": 1}, "on_each_pair's_order": {"agree": 10, "disagree": 0}, "mean_difference": -0.246, "mean_absolute_difference_as_percent_of_the_mean_size": 15.9, "mean_absolute_difference_in_changes_between_members_as_percent_of_their_mean_size": 15.1}, "LDA against r²SCAN+rVV10": {"on_each_member's_sign": {"agree": 4, "disagree": 0, "too_close_to_tell": 1}, "on_each_pair's_order": {"agree": 10, "disagree": 0}, "mean_difference": -0.206, "mean_absolute_difference_as_percent_of_the_mean_size": 13.3, "mean_absolute_difference_in_changes_between_members_as_percent_of_their_mean_size": 9.4}, "HSE06 against r²SCAN+rVV10": {"on_each_member's_sign": {"agree": 4, "disagree": 0, "too_close_to_tell": 1}, "on_each_pair's_order": {"agree": 10, "disagree": 0}, "mean_difference": 0.686, "mean_absolute_difference_as_percent_of_the_mean_size": 44.4, "mean_absolute_difference_in_changes_between_members_as_percent_of_their_mean_size": 9.2}}}, {"quantity": "the barrier to uniform reversal by the layered hexagonal structure, in meV per formula unit", "methods_and_checks": ["DFT, from structures that the learned potential PET-MAD proposed. Each semilocal functional has its own relaxations, and any other method is a single point on those of r²SCAN+rVV10. A barrier is its top over the starting state, so it leaves out the larger climb from any lower structure on the way. Barriers have no measured values. The nearest checks against measurements follow, for r²SCAN+rVV10. The steepest slope of a uniform reversal's energy against its polarisation, in stress-free cells, against alloy films' coercive fields: 4.0 times as large on 9 values (mark 50%). This missed our marks. In clamped AlScN it's 6 times. Films switch by nuclei and moving walls. That slope's relative changes, against those of coercive fields: the changes are 39% off; 12 of 14 go the right way. This met our marks."], "members": [{"member": "n = 0 (Al48N48)", "r²SCAN+rVV10": 226.2, "r²SCAN": 234.8, "PBEsol": 194.5, "LDA": 194.1, "HSE06": 223.6, "RPA@r²SCAN": 243.0}, {"member": "n = 1 (Al44Mg3MoN48)", "r²SCAN+rVV10": 179.1, "r²SCAN": 187.9, "PBEsol": 149.7, "LDA": 147.1, "HSE06": 178.5}, {"member": "n = 2 (Al40Mg6Mo2N48)", "r²SCAN+rVV10": 136.3, "r²SCAN": 145.3, "PBEsol": 109.7, "LDA": 105.2, "HSE06": 136.6}, {"member": "n = 4 (Al32Mg12Mo4N48)", "note": "Its own record lists a doubt. In images of the route by the layered hexagonal structure, the DFT code warned of changed_order and no_initial_moments. The search for electronic states lowered the top of the route by the layered hexagonal structure by 0.22 eV a cell in r²SCAN+rVV10, 0.21 eV a cell in r²SCAN, 0.06 eV a cell in PBEsol, 0.05 eV a cell in LDA and 0.57 eV a cell in HSE06. The lower energy is used, but the atoms weren't relaxed again in that state. In the r²SCAN+rVV10 relaxation's own k-point and electronic state, the top of the route by the layered hexagonal structure lies at 107.5 meV per formula unit, and not 101.3.", "r²SCAN+rVV10": 101.3, "r²SCAN": 110.6, "PBEsol": 80.2, "LDA": 72.6, "HSE06": 107.1}, {"member": "n = 6 (Al24Mg18Mo6N48)", "note": "Its own record lists a doubt. In the wurtzite phase the DFT code warned of changed_order. In r²SCAN+rVV10 the wurtzite phase has almost no gap, for which the run's four k-points are few. In LDA, the reversed state of the route by the layered hexagonal structure flattened into the non-polar layered structure. In images of the route by the layered hexagonal structure, the DFT code warned of changed_order and unconfirmed_state. The search for electronic states lowered the top of the route by the layered hexagonal structure by 0.22 eV a cell in r²SCAN+rVV10, 0.20 eV a cell in r²SCAN, 0.10 eV a cell in PBEsol and 0.54 eV a cell in HSE06. The lower energy is used, but the atoms weren't relaxed again in that state. In r²SCAN+rVV10 the top of the route by the layered hexagonal structure has almost no gap, for which the run's four k-points are few. In the r²SCAN+rVV10 relaxation's own k-point and electronic state, the top of the route by the layered hexagonal structure lies at 39.5 meV per formula unit, and not 35.4.", "r²SCAN+rVV10": 35.4, "r²SCAN": 42.8, "PBEsol": 26.1, "HSE06": 45.3}], "agreement": {"margin": 2.0, "all methods": {"on_each_member's_sign": {"agree": 5, "disagree": 0}, "on_each_pair's_order": {"agree": 10, "disagree": 0}}, "r²SCAN against r²SCAN+rVV10": {"on_each_member's_sign": {"agree": 5, "disagree": 0}, "on_each_pair's_order": {"agree": 10, "disagree": 0}, "mean_difference": 8.62, "mean_absolute_difference_as_percent_of_the_mean_size": 6.4, "mean_absolute_difference_in_changes_between_members_as_percent_of_their_mean_size": 0.9}, "PBEsol against r²SCAN+rVV10": {"on_each_member's_sign": {"agree": 5, "disagree": 0}, "on_each_pair's_order": {"agree": 10, "disagree": 0}, "mean_difference": -23.6, "mean_absolute_difference_as_percent_of_the_mean_size": 17.4, "mean_absolute_difference_in_changes_between_members_as_percent_of_their_mean_size": 11.6}, "HSE06 against r²SCAN+rVV10": {"on_each_member's_sign": {"agree": 5, "disagree": 0}, "on_each_pair's_order": {"agree": 10, "disagree": 0}, "mean_difference": 2.56, "mean_absolute_difference_as_percent_of_the_mean_size": 2.8, "mean_absolute_difference_in_changes_between_members_as_percent_of_their_mean_size": 6.8}, "LDA against r²SCAN+rVV10": {"on_each_member's_sign": {"agree": 4, "disagree": 0}, "on_each_pair's_order": {"agree": 6, "disagree": 0}, "mean_difference": -31.0, "mean_absolute_difference_as_percent_of_the_mean_size": 19.3, "mean_absolute_difference_in_changes_between_members_as_percent_of_their_mean_size": 2.7}}}, {"quantity": "the barrier on the lowest free path found, in meV per formula unit", "methods_and_checks": ["DFT, from structures that the learned potential PET-MAD proposed. Each semilocal functional has its own relaxations, and any other method is a single point on those of r²SCAN+rVV10. A barrier is its top over the starting state, so it leaves out the larger climb from any lower structure on the way. On a free path the rows of atoms needn't reverse in step, so its barrier depends on the cell's size. The main method is r²SCAN+rVV10. The other methods have only the saddle that is highest in the main one. Barriers have no measured values. The nearest checks against measurements follow, for r²SCAN+rVV10. The steepest slope of a uniform reversal's energy against its polarisation, in stress-free cells, against alloy films' coercive fields: 4.0 times as large on 9 values (mark 50%). This missed our marks. In clamped AlScN it's 6 times. Films switch by nuclei and moving walls. That slope's relative changes, against those of coercive fields: the changes are 39% off; 12 of 14 go the right way. This met our marks."], "members": [{"member": "n = 0 (Al48N48)", "r²SCAN+rVV10": 95.0, "r²SCAN": 91.4, "PBEsol": 92.5, "LDA": 96.0, "HSE06": 92.0}, {"member": "n = 1 (Al44Mg3MoN48)", "r²SCAN+rVV10": 76.8, "r²SCAN": 73.4, "PBEsol": 74.7, "LDA": 78.0, "HSE06": 73.1}, {"member": "n = 2 (Al40Mg6Mo2N48)", "r²SCAN+rVV10": 73.6, "r²SCAN": 70.2, "PBEsol": 71.9, "LDA": 74.9, "HSE06": 70.3}, {"member": "n = 4 (Al32Mg12Mo4N48)", "note": "Its own record lists a doubt. ", "r²SCAN": 75.4, "PBEsol": 75.8, "LDA": 79.5, "HSE06": 73.8}, {"member": "n = 6 (Al24Mg18Mo6N48)", "note": "Its own record lists a doubt. In the wurtzite phase the DFT code warned of changed_order. In r²SCAN+rVV10 the wurtzite phase has almost no gap, for which the run's four k-points are few. In PBEsol and LDA no saddle was found near the free path's top, so it has no value there. The free path's top lies at 2.35 eV a cell in PET-MAD and 1.55 in r²SCAN+rVV10, where an atom has moved 0.35 Å from the path. So the search is a poor guide here, and it wasn't tested that this saddle still joins the two states. The search for electronic states lowered the free path's top by 0.21 eV a cell in r²SCAN+rVV10, 0.18 eV a cell in r²SCAN and 0.48 eV a cell in HSE06. The lower energy is used, but the atoms weren't relaxed again in that state. In the r²SCAN+rVV10 relaxation's own k-point and electronic state, the free path's top lies at 32.3 meV per formula unit, and not 28.0.", "r²SCAN+rVV10": 28.0, "r²SCAN": 34.3, "HSE06": 36.9}]}, {"quantity": "the polarisation that reverses by the layered hexagonal structure, in μC/cm²", "methods_and_checks": ["DFT, from structures that the learned potential PET-MAD proposed. Each semilocal functional has its own relaxations, and any other method is a single point on those of r²SCAN+rVV10. The nearest checks against measurements follow, for r²SCAN+rVV10. The polarisation, against the remanent one of AlScN, AlBN, AlYN, AlGdN, GaScN and ZnMgO films: 7% off on 15 values (mark 10%); the changes are 37% off; 6 of 6 go the right way. This met our marks."], "members": [{"member": "n = 0 (Al48N48)", "r²SCAN+rVV10": 135.0, "r²SCAN": 134.7, "PBEsol": 133.8, "LDA": 136.0}, {"member": "n = 1 (Al44Mg3MoN48)", "r²SCAN+rVV10": 131.9, "r²SCAN": 131.8, "PBEsol": 130.7, "LDA": 132.7}, {"member": "n = 2 (Al40Mg6Mo2N48)", "r²SCAN+rVV10": 126.2, "r²SCAN": 126.1, "PBEsol": 125.0, "LDA": 126.7}, {"member": "n = 4 (Al32Mg12Mo4N48)", "note": "No value, for a reason that its own record gives."}, {"member": "n = 6 (Al24Mg18Mo6N48)", "note": "No value, for a reason that its own record gives."}], "agreement": {"margin": 0.3, "all methods": {"on_each_member's_sign": {"agree": 3, "disagree": 0}, "on_each_pair's_order": {"agree": 3, "disagree": 0}}, "r²SCAN against r²SCAN+rVV10": {"on_each_member's_sign": {"agree": 3, "disagree": 0}, "on_each_pair's_order": {"agree": 3, "disagree": 0}, "mean_difference": -0.167, "mean_absolute_difference_as_percent_of_the_mean_size": 0.1, "mean_absolute_difference_in_changes_between_members_as_percent_of_their_mean_size": 2.3}, "PBEsol against r²SCAN+rVV10": {"on_each_member's_sign": {"agree": 3, "disagree": 0}, "on_each_pair's_order": {"agree": 3, "disagree": 0}, "mean_difference": -1.2, "mean_absolute_difference_as_percent_of_the_mean_size": 0.9, "mean_absolute_difference_in_changes_between_members_as_percent_of_their_mean_size": 0.0}, "LDA against r²SCAN+rVV10": {"on_each_member's_sign": {"agree": 3, "disagree": 0}, "on_each_pair's_order": {"agree": 3, "disagree": 0}, "mean_difference": 0.767, "mean_absolute_difference_as_percent_of_the_mean_size": 0.6, "mean_absolute_difference_in_changes_between_members_as_percent_of_their_mean_size": 5.7}}}]}